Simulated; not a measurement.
{"formula": "Rb2Mn2(SO4)3", "space_group": "P2_13", "property": "altermagnetism and spin splitting", "method": {"name": "r²SCAN+U (U = 1.7 eV on Mn)", "program": "dft", "known_error": "Its classing of a given order agreed with a second analysis for all 137 antiferromagnets in our tests, and r²SCAN overstated the largest splitting by 40% in the one metal that we set against photoemission (Yang et al., arXiv:2405.12575)."}, "notes": ["These values belong to the calculated collinear order, which may well not be the real one, and another order would have others.", "The remaining notes are on the crystal's structure and ground state.", "In our tests on oxides of divalent Mn or Ni, the gap in r²SCAN with a U was mostly too narrow, by up to 1.8 eV.", "r²SCAN+U can choose the wrong magnetic order, or give one to a crystal that really has none."], "caution": "Some of these results are doubtful; see the notes after them.", "structure": {"cell": {"a": 10.23}, "sites": [["Rb", "4a", 0.0497, 0.0497, 0.0497], ["Rb", "4a", 0.816, 0.816, 0.816], ["Mn", "4a", 0.3346, 0.3346, 0.3346], ["Mn", "4a", 0.5945, 0.5945, 0.5945], ["S", "12b", 0.0173, 0.2184, 0.3764], ["O", "12b", 0.0014, 0.0572, 0.7425], ["O", "12b", 0.0003, 0.081, 0.3335], ["O", "12b", 0.0364, 0.8055, 0.2255], ["O", "12b", 0.0988, 0.8439, 0.7467]], "relaxed_in": "r²SCAN+U (U = 1.7 eV on Mn)", "starting_structure": "a measured one from the Crystallography Open Database"}, "values": {"is_altermagnet": true, "largest_spin_moment_within_a_sphere_μB": 4.3, "wave_type": "d", "mean_splitting_in_the_top_1_eV_of_filled_states_eV": 0.003, "mean_splitting_in_the_bottom_1_eV_of_empty_states_eV": 0.002, "largest_splitting_in_those_filled_states_eV": 0.026, "is_clearly_below_other_sorts_of_order": false, "best_other_order_less_best_altermagnet_meV_per_magnetic_atom": 0.0}, "ground_state": {"method": "r²SCAN+U", "program": "dft", "energy_above_hull_meV_per_atom": 0, "magnetic_order": "antiferromagnetic", "kind_of_order_is_decided_in_this_method": false}, "notes_on_the_results": {"notes": ["In the calculated order, spins are parallel out to 4.60 Å, and opposed in 2/3 of the Mn1–Mn2 pairs at 5.08 Å and in 2/3 of the Mn2–Mn2 pairs at 6.33 Å. An element's sites are numbered as they come in the structure. The real crystal's pattern can be another.", "It is an altermagnet, of d-wave type. No translation or inversion takes one spin's atoms to the other's, but a twofold screw rotation does. So the two spins' bands are split, with a sign that changes across two surfaces through Γ. Of the orders that were searched, the best that isn't an altermagnet lies within 0.5 meV per Mn of it, which is too close to rank. That compares the best order of each sort on the structure and k-points of the search's rougher runs, and so leaves out what each gains by relaxing. An order that alternates from cell to cell is no altermagnet. For each of the 7 distinct ways to double the cell, the one that is most like this order was also run, with no atom moved from this order's own relaxed structure. The lowest of those, which alternates across the (100) planes, lies within 0.5 meV per Mn of it, which is too close to rank. The energy that is given for the best other order counts the lowest of the doubled cells too.", "The splittings leave out spin–orbit coupling, and are between each band and the same band of the other spin at its k-point. A mean splitting is over a mesh of 251 k-points that is skewed to keep off the planes where symmetry allows no splitting. The largest splitting found in the top 1 eV of the filled states is 0.026 eV, between −0.98 and −0.96 eV from the valence top, at a point near k = (0.31, 0.02, 0.23). Bands are paired in order of energy, which understates a splitting where they cross. Here k is in the reciprocal axes of the conventional cell.", "The remaining notes are on the crystal's structure and ground state.", "The magnetic order is undecided, since the lowest states are too close to rank with confidence."]}, "run_times": {"this_property": ["r²SCAN+U single point with band energies (76 atoms, 54 k-points, bands at 125 k-points, spin-polarised): 12 min on 16 vCPUs (Intel Xeon).", "r²SCAN+U single point, 8 runs (spin-polarised): from 37 s (152 atoms, 8 k-points) to 83 s (152 atoms, 2×2×2 k-mesh) on 16 vCPUs, summing to 7.0 min.", "Together these used 5.2 vCPU-hours."]}}